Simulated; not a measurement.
{"formula": "Sr2Pd4ZnIn3", "space_group": "P-4m2", "property": "relaxed structure and formation energy", "method": {"name": "r²SCAN", "program": "dft", "known_error": "On alloys and other crystals with few anions or none in our tests, it missed measured formation enthalpies by 0.05 eV per atom and volumes by 1.5% on average. Its competing phases and elements may have used any of our builds. Put on one zero, their energies agreed within 0.13 meV per atom in nine of ten, but about one magnetic run in fifty ended in another state."}, "notes": ["A learned potential took the relaxation's first steps, and DFT finished it. No distortion of lower symmetry was looked for, except any that an order of spins or orbitals brings, so the crystal may be unstable against one.", "The hull is built from a list of measured and predicted phases of these elements, in the same method. Most of those were relaxed by a learned potential and then loosely by DFT, which in a few left the potential's cell as it was.", "In our tests the cohesive energies of 22 transition metals missed by 0.4 eV per atom on average, and a compound carries its elements' errors in proportion.", "The states at the Fermi level are averaged over about 0.1 eV.", "A label such as Pd1 counts that element's sites, in the structure's order.", "Our list of phases has no other structure of this formula, so none was compared."], "structure": {"cell": {"a": 4.737, "c": 10.124}, "sites": [["Sr", "2g", 0, 0.5, 0.2439], ["Pd", "1a", 0, 0, 0], ["Pd", "1b", 0.5, 0.5, 0], ["Pd", "2g", 0, 0.5, 0.6138], ["Zn", "1c", 0.5, 0.5, 0.5], ["In", "1d", 0, 0, 0.5], ["In", "2g", 0, 0.5, 0.8756]], "relaxed_in": "r²SCAN", "before_relaxation": {"source": "a calculated one from the Alexandria database", "space_group": "P-4m2", "cell": {"a": 4.731, "c": 10.423}, "sites": [["Sr", "2g", 0, 0.5, 0.2444], ["Pd", "1a", 0, 0, 0], ["Pd", "1b", 0.5, 0.5, 0], ["Pd", "2g", 0, 0.5, 0.6187], ["Zn", "1c", 0.5, 0.5, 0.5], ["In", "1d", 0, 0, 0.5], ["In", "2g", 0, 0.5, 0.8748]]}}, "values": {"formation_energy_eV_per_atom": -0.643, "energy_above_hull_meV_per_atom": 54, "cohesive_energy_eV_per_atom": 3.51, "band_gap_eV": 0.0, "states_at_fermi_level_per_eV_per_atom": 0.46, "unenhanced_sommerfeld_coefficient_mJ_per_K2_per_mol_of_atoms": 1.09, "density_g_per_cm3": 7.39, "volume_Å3_per_atom": 22.71, "magnetic_order": "none", "dimensions_of_bonding": 3, "is_polar": false, "nearest_neighbours_Å": {"Pd–In": 2.63, "Pd–Zn": 2.63, "Sr–Pd": 3.42}, "neighbours": {"Sr": "9 Pd (4 at 3.42, 4 at 3.65 and 1 at 3.74 Å), 2 Zn at 3.51 Å and 7 In (2 at 3.51, 4 at 3.56 and 1 at 3.73 Å)", "Pd1 and Pd2": "4 In at 2.68 Å, 4 Pd at 3.35 Å and 4 Sr at 3.42 Å", "Pd3": "2 Zn at 2.63 Å, 3 In (2 at 2.63 and 1 at 2.65 Å) and 5 Sr (4 at 3.65 and 1 at 3.74 Å)", "Zn": "4 Pd at 2.63 Å, 4 In at 3.35 Å and 4 Sr at 3.51 Å", "In1": "4 Pd at 2.63 Å, 4 Zn at 3.35 Å and 4 Sr at 3.51 Å", "In2": "5 Pd (1 at 2.65 and 4 at 2.68 Å) and 5 Sr (4 at 3.56 and 1 at 3.73 Å)"}, "lowest_mixture_of_other_formulas": [{"formula": "SrPdIn2", "space_group": "Cmcm", "share_of_atoms": 0.4, "formation_energy_eV_per_atom": -0.697, "structure_is_from": "the Materials Project"}, {"formula": "SrPd3In2", "space_group": "P6mm", "share_of_atoms": 0.3, "formation_energy_eV_per_atom": -0.719, "structure_is_from": "our own calculations"}, {"formula": "SrPd3Zn2", "space_group": "P6/mmm", "share_of_atoms": 0.3, "formation_energy_eV_per_atom": -0.676, "structure_is_from": "Alexandria"}], "energy_above_that_mixture_meV_per_atom": 54}, "notes_on_the_results": {"notes": ["The formation energy is relative to fcc Sr (ferromagnetic in r²SCAN, unlike the real metal; the moments lower that metal by about 8 meV per Sr atom), fcc Pd (ferromagnetic in r²SCAN, unlike the real metal; the moments lower that metal by about 10 meV per Pd atom), hcp Zn and tetragonal In.", "No lower state came from starting with parallel or opposed spins."]}, "run_times": {"relaxation_and_ground_state": ["The learned potential PET-MAD, first guess at the structure, which DFT may not use (10 atoms): 10 s on 4 vCPUs (Intel Xeon).", "r²SCAN single point, 10 runs: from 12 s (10 atoms, 144 k-points, light settings) to 44 s (20 atoms, 72 k-points, spin-polarised, light settings) on 4 vCPUs (AMD EPYC), summing to 4.3 min.", "r²SCAN single point (20 atoms, 72 k-points, spin-polarised, light settings): 20 s on 16 vCPUs (AMD EPYC).", "r²SCAN relaxation (10 atoms, 192 k-points, 5 steps): 13 s on 16 vCPUs (AMD EPYC).", "r²SCAN single point with band energies (10 atoms, 196 k-points, bands at 121 k-points): 16 s on 16 vCPUs (AMD EPYC).", "Together these used 31 vCPU-minutes."]}}